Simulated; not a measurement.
{"formula": "La2Ir4ZnSn3", "space_group": "P-4m2", "property": "Mössbauer parameters", "of": {"nucleus": "193Ir"}, "method": {"name": "r²SCAN", "program": "dft", "known_error": "These runs use's own PAW data, which differ from the ground state's."}, "notes": ["Spin–orbit coupling is left out, which can move the gradients at and beside Ir and Sn. In our tests it moved some heavy elements' by next to nothing, and Bi's in Bi₂Se₃ by over half."], "structure": {"cell": {"a": 4.395, "c": 10.979}, "sites": [["La", "2g", 0, 0.5, 0.2548], ["Ir", "1a", 0, 0, 0], ["Ir", "1b", 0.5, 0.5, 0], ["Ir", "2g", 0, 0.5, 0.6314], ["Zn", "1c", 0.5, 0.5, 0.5], ["Sn", "1d", 0, 0, 0.5], ["Sn", "2g", 0, 0.5, 0.8692]], "relaxed_in": "r²SCAN", "starting_structure": "a calculated one from the Alexandria database"}, "values": {"sites": {"Ir1": {"isomer_shift_mm_per_s": -0.76, "quadrupole_splitting_mm_per_s": 0.78, "Vzz_1e21_V_per_m2": 5.03, "asymmetry": 0, "Vzz_axis": "along c"}, "Ir2": {"isomer_shift_mm_per_s": -0.8, "quadrupole_splitting_mm_per_s": 0.63, "Vzz_1e21_V_per_m2": 4.11, "asymmetry": 0, "Vzz_axis": "along c"}, "Ir3": {"isomer_shift_mm_per_s": 0.58, "quadrupole_splitting_mm_per_s": 2.76, "Vzz_1e21_V_per_m2": 17.7, "asymmetry": 0.3, "Vzz_axis": "at right angles to c"}}, "mean_isomer_shift_mm_per_s": -0.1}, "ground_state": {"method": "r²SCAN", "program": "dft", "energy_above_hull_meV_per_atom": 30, "magnetic_order": "none"}, "notes_on_the_results": {"notes": ["The parameters are for atoms at rest. Velocities are for the γ ray of 73 keV. The splitting has the sign of eQVzz, for the ground level's tabulated quadrupole moment Q of +751 mb (Stone, IAEA, INDC(NDS)-0833, 2021). A site's number counts its element's sites in the structure's order.", "By Löwdin's projections in the DFT code, Ir1's d orbitals hold 8.17 electrons, and dxy + dx²−y² − (dxz + dyz)/2 − dz² is −0.14, with z along the axis of Vzz; Ir2's d orbitals hold 8.17 electrons, and dxy + dx²−y² − (dxz + dyz)/2 − dz² is −0.14, with z along the axis of Vzz; Ir3's d orbitals hold 8.34 electrons, and dxy + dx²−y² − (dxz + dyz)/2 − dz² is −0.09, with z along the axis of Vzz. These counts move charge from anions to cations, so they compare only between sites with like neighbours, and to about 0.03 electron. A positive imbalance makes Vzz more positive, but uneven p orbitals, which aren't counted, often outweigh it.", "The isomer shift is against Ir metal, from the density at the nucleus by a straight line that is fitted to the measured shifts of 7 sites. So few sites make the known error itself unsure, and five of them are complex ions, which we calculated in salts of our own choice."]}, "run_times": {"this_property": ["r²SCAN single point with electric field gradients (10 atoms, 1,960 k-points): 1.8 min on 4 vCPUs (Intel Xeon).", "r²SCAN single point with electric field gradients on a coarser k-mesh as a check (10 atoms, 800 k-points): 58 s on 4 vCPUs (Intel Xeon).", "r²SCAN single point (10 atoms, 384 k-points): 54 s on 4 vCPUs (AMD EPYC).", "Together these used 15 vCPU-minutes."]}}